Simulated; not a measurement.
{"formula": "Fe6OF11", "space_group": "Cm", "property": "piezoelectric response", "method": {"name": "r²SCAN+U (U = 2.5 eV on Fe), from the Berry phases and stresses of strained cells, the Born charges and the vibrations at Γ, at 0 K, with those charges from Berry phases, and with the electronic permittivity in HSE06, in its magnetic order", "program": "dft", "known_error": "In our tests of r²SCAN on three crystals like wurtzite, d₃₃ was 2 to 20% from the measured one, and a soft crystal's coefficients, or those whose electrons' and atoms' parts largely cancel, can be much further off; none of those tests was on a magnet."}, "notes": ["Perturbation theory here doesn't take r²SCAN with spin, so the electronic permittivity, on which k² and g rest in part, is HSE06's. In our tests HSE06's electronic permittivity was 5% below the measured one in MnO, and 7 to 25% below PBEsol+U's in four oxides.", "The coefficients are the independent ones of one domain, in Voigt's notation, with x along a and y in the plane of a and b. e is for a held strain, and d for a free crystal. Both change sign in the inverted crystal.", "The remaining notes are on the crystal's structure and ground state.", "In our tests on five chlorides and bromides, the gap in r²SCAN with a U was up to 1.5 eV too narrow. We have tested no fluoride, whose gap may be several eV too narrow.", "r²SCAN+U can choose the wrong magnetic order, or give one to a crystal that really has none."], "structure": {"cell": {"a": 9.286, "b": 6.693, "c": 7.378, "beta": 109.35}, "sites": [["Fe", "2a", 0, 0, 0], ["Fe", "2a", 0.003, 0, 0.4813], ["Fe", "2a", 0.3074, 0, 0.3239], ["Fe", "2a", 0.3319, 0, 0.8219], ["Fe", "2a", 0.6607, 0, 0.1573], ["Fe", "2a", 0.6655, 0, 0.6528], ["O", "2a", 0.1054, 0, 0.2953], ["F", "2a", 0.2475, 0, 0.0373], ["F", "2a", 0.4206, 0, 0.6074], ["F", "2a", 0.5454, 0, 0.3462], ["F", "2a", 0.7645, 0, 0.9587], ["F", "2a", 0.9001, 0, 0.6871], ["F", "4b", 0.0005, 0.2993, 0.9796], ["F", "4b", 0.1649, 0.2042, 0.6651], ["F", "4b", 0.3274, 0.2958, 0.3244]], "relaxed_in": "r²SCAN+U (U = 2.5 eV on Fe)", "starting_structure": "a calculated one from the Alexandria database"}, "values": {"largest_longitudinal_e_C_per_m2": 0.2, "largest_longitudinal_d_pC_per_N": 2.3, "largest_shear_d_pC_per_N": 3.3, "size_of_hydrostatic_d_pC_per_N": 0.3, "largest_longitudinal_g_mV_m_per_N": 34.3, "largest_thickness_coupling_k2_percent": 0.4, "largest_shear_thickness_coupling_k2_percent": 0.6, "largest_clamped_film_e31f_C_per_m2": 0.2, "largest_harvesting_figure_GPa": 0.55, "e_C_per_m2": {"e11": -0.19, "e12": 0.03, "e13": 0.0, "e15": -0.06, "e24": -0.02, "e26": -0.01, "e31": -0.03, "e32": -0.03, "e33": 0.08, "e35": 0.08}, "d_pC_per_N": {"d11": -2.0, "d12": 0.9, "d13": 0.8, "d15": -1.9, "d24": -0.6, "d26": -0.2, "d31": -0.6, "d32": -0.7, "d33": 1.2, "d35": 2.0}, "elastic_constants_GPa": {"C11": 175, "C12": 67.0, "C13": 110, "C22": 195, "C23": 64.8, "C33": 179, "C44": 26.8, "C55": 53.1, "C66": 27.8, "C15": -8.3, "C25": 32.8, "C35": -9.1, "C46": 11.9}}, "ground_state": {"method": "r²SCAN+U", "program": "dft", "energy_above_hull_meV_per_atom": 24, "magnetic_order": "ferrimagnetic"}, "notes_on_the_results": {"notes": ["The longitudinal e is largest in size along (x, y, z) = (0.99, 0.00, 0.16), at −0.20 C/m². Of that, +0.04 comes from the electrons with the atoms held, and −0.24 from the atoms' shifts, to which the vibration at 714 cm⁻¹ (84% O and 11% Fe, by kinetic energy) gives −0.14.", "A plate's most nearly longitudinal thickness vibration has a coupling k² of up to 0.4%, with the plate's normal along (x, y, z) = (0.98, 0.00, 0.18). Along it, the static permittivity with the cell held is 7.4, and the stiffness against stretching is 172 GPa. A shear thickness vibration's k² is up to 0.6%, with the normal along (x, y, z) = (0.74, 0.00, 0.67). Its motion is along (x, y, z) = (−0.68, 0.00, 0.74), with an e of 0.11 C/m² in size and a stiffness at zero field of 33.4 GPa. The static permittivity along that normal is 7.0.", "In a film that its substrate holds in the plane, the transverse coefficient e₃₁,f, which is the charge on its faces for a stretch in the plane, is up to 0.20 C/m² in size, with the film's normal along (x, y, z) = (−0.66, 0.20, 0.72). With that normal, e₃₁,f is +0.20 C/m² for a stretch along (x, y, z) = (0.73, −0.01, 0.68), against −0.02 for one across that. Of the +0.20, −0.03 comes from the electrons with the atoms held, and +0.23 from the atoms' shifts, to which the vibration at 393 cm⁻¹ (80% F and 19% Fe, by kinetic energy) gives +0.12. The harvesting figure e₃₁,f²/ε is up to 0.55 GPa, with the normal along (x, y, z) = (−0.66, 0.20, 0.72), where the film's relative permittivity is 7.9.", "In size, the largest longitudinal d is 2.3 pC/N, along (x, y, z) = (0.98, 0.00, 0.18). The largest voltage coefficient g of a plate with electrodes on its faces, which is d over the free crystal's permittivity, both along its normal, is 34.3 mV m/N, along (x, y, z) = (0.98, 0.00, 0.20). The largest shear coefficient of any cut is 3.3 pC/N in size, with the field along (x, y, z) = (0.73, 0.00, 0.68), and the shear in a plane that contains the field. The hydrostatic coefficient, which is the polarisation that an equal pressure on all sides gives, is 0.3 pC/N in size.", "For comparison, the crystal was relaxed again and calculated wholly in PBEsol, with a U of 3.5 eV on Fe. Its volume there is 0.1% smaller. Its gap on the k-mesh is then 1.19 eV. That gives a largest longitudinal e of 0.22 C/m² and d of 2.7 pC/N. That relaxation, and any run in PBEsol with phonons or Berry phases, count in this record's times, but not in its values."]}, "run_times": {"this_property": ["r²SCAN+U finite-difference Γ-point phonons with their ground state (18 atoms, 147 k-points, spin-polarised): 36 min on 16 vCPUs (AMD EPYC).", "r²SCAN+U single point with Berry-phase polarisation, 76 runs (18 atoms, spin-polarised): from 40 s (180 k-points) to 1.9 min (245 k-points) on 16 vCPUs (AMD EPYC), summing to 91 min.", "HSE06 single point (18 atoms, 45 k-points, spin-polarised): 9.8 min on 16 vCPUs (AMD EPYC).", "HSE06 DFPT permittivity and Born charges with their ground state (18 atoms, 45 k-points, further k-points of its own for the field's response, spin-polarised): 8.9 min on 32 vCPUs (AMD EPYC).", "PBEsol+U single point, 4 runs (18 atoms, spin-polarised): from 12 s (30 k-points, light settings) to 34 s (48 k-points) on 4 vCPUs, summing to 84 s.", "PBEsol+U single point (18 atoms, 192 k-points, spin-polarised): 25 s on 16 vCPUs (AMD EPYC).", "PBEsol+U search for the lowest filling of the orbitals, 2 runs (18 atoms, 16 k-points, spin-polarised, light settings): 14 to 89 s each on 4 vCPUs (AMD EPYC).", "PBEsol+U relaxation (18 atoms, 48 k-points, spin-polarised, 6 steps): 20 s on 16 vCPUs (AMD EPYC).", "PBEsol+U single point with band energies, 2 runs (18 atoms, 192 k-points, spin-polarised): 30 s (bands at 107 k-points) and 31 s (bands at 88 k-points) on 16 vCPUs (AMD EPYC).", "PBEsol+U DFPT Γ-point phonons, permittivity and Born charges with their ground state (18 atoms, 147 k-points, 256-point k-mesh for the field's response in a reduced basis, spin-polarised): 1.9 h on 16 vCPUs (AMD EPYC).", "PBEsol+U single point with Berry-phase polarisation, 9 runs (18 atoms, 180 k-points, spin-polarised): 27 to 68 s each on 16 vCPUs (AMD EPYC), summing to 6.7 min.", "Together these used 74 vCPU-hours."]}}